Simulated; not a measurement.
{"formula": "KCuTe", "space_group": "P6_3/mmc", "property": "effective masses", "method": {"name": "r²SCAN+rVV10 without spin–orbit coupling or phonons, as the bare bands' conductivity masses, averaged over each edge's carriers at 300 K", "program": "The DFT code and BoltzTraP2 26.3.1", "known_error": "In our tests against HSE06 with spin–orbit coupling, r²SCAN's mean masses were 8% off for the electrons of 12 semiconductors and 13% off for the holes of nine, which were mostly too light."}, "notes": ["A carrier's mass is the harmonic mean over directions.", "The distance to the next band is the least at one k-point, among the states within 0.1 eV of the edge.", "Spin–orbit coupling on its heavy atoms can change the masses markedly.", "Spin–orbit coupling splits a degenerate valence top, and can make the holes' density-of-states mass lighter.", "The remaining notes are on the crystal's structure and ground state.", "r²SCAN+rVV10 puts Cu's and Ag's filled d levels too high, so such a compound's gap is typically 0.6 to 1.1 eV too narrow, and can close.", "With spin–orbit coupling a gap in r²SCAN+rVV10 is usually too narrow, so it needn't be nearer the real one than the gap without."], "structure": {"cell": {"a": 4.424, "c": 9.887}, "sites": [["K", "2a", 0, 0, 0], ["Cu", "2c", "1/3", "2/3", 0.25], ["Te", "2d", "1/3", "2/3", 0.75]], "relaxed_in": "r²SCAN+rVV10", "starting_structure": "a measured one from the Crystallography Open Database"}, "values": {"electron_mass_mₑ": 0.16, "electron_masses_by_direction_mₑ": {"in the ab plane": 0.12, "along c": 0.41}, "electron_density_of_states_mass_mₑ": 0.17, "effective_density_of_conduction_states_at_300_K_per_cm3": 1.8e+18, "conduction_bottom_at": "Γ", "distance_to_the_next_conduction_band_eV": 0.38, "hole_mass_mₑ": 0.4, "hole_masses_by_direction_mₑ": {"in the ab plane": 0.27, "along c": 5.1}, "hole_density_of_states_mass_mₑ": 1.1, "effective_density_of_valence_states_at_300_K_per_cm3": 2.7e+19, "valence_top_at": "Γ", "distance_to_the_next_valence_band_eV": 0.0}, "ground_state": {"method": "r²SCAN+rVV10", "program": "dft", "energy_above_hull_meV_per_atom": 2, "magnetic_order": "none"}, "notes_on_the_results": {"notes": ["Two bands meet at the valence top."]}, "run_times": {"this_property": ["r²SCAN+rVV10 single point with band energies, 4 runs (6 atoms, 75 k-points): from 6 s (bands at 54 k-points) to 17 s (bands at 123 k-points) on 4 vCPUs (AMD EPYC), summing to 39 s.", "r²SCAN+rVV10 single point with band energies, 2 runs (6 atoms, 75 k-points, bands at 320 k-points): 6 to 7 s each on 16 vCPUs.", "BoltzTraP2, band interpolation and Boltzmann transport (6 atoms, 6 bands, 259 irreducible k-points): 23 s on 4 vCPUs (Intel Xeon).", "Together these used 7.6 vCPU-minutes."]}}